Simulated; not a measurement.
{"formula": "Ag7CoF12", "space_group": "P-1", "property": "effective masses", "method": {"name": "r²SCAN+U without spin–orbit coupling or phonons, as the bare bands' conductivity masses, averaged over each edge's carriers at 300 K", "program": "The DFT code and BoltzTraP2 26.3.1"}, "notes": ["A carrier's mass is the harmonic mean over directions.", "The distance to the next band is the least at one k-point, among the states within 0.1 eV of the edge.", "A density-of-states mass is that of one band with both spins which would hold as many carriers.", "The moments are held in their order, which a real crystal may have lost at 300 K. Another order, even of nearly the same energy, can halve or double a heavy mass.", "These masses can depend strongly on the U, and with the same U two codes differed by a quarter in one of our tests. Real carriers in such a crystal may hop as small polarons, which are left out.", "Coordinates of k are in the reciprocal axes of the conventional cell.", "The remaining notes are on the crystal's structure and ground state.", "r²SCAN+U can choose the wrong magnetic order, or give one to a crystal that really has none.", "With a U, an order of the d orbitals can distort a crystal far more than it really does."], "caution": "Some of these results are doubtful; see the notes after them.", "structure": {"cell": {"a": 5.446, "b": 7.065, "c": 8.216, "alpha": 71.45, "beta": 85.56, "gamma": 68.27}, "sites": [["Ag", "1a", 0, 0, 0], ["Ag", "2i", 0.2287, 0.51, 0.878], ["Ag", "2i", 0.2797, 0.4828, 0.3759], ["Ag", "2i", 0.4332, 0.0383, 0.7529], ["Co", "1b", 0, 0, 0.5], ["F", "2i", 0.1781, 0.8413, 0.3484], ["F", "2i", 0.2285, 0.1562, 0.4296], ["F", "2i", 0.2311, 0.4112, 0.6598], ["F", "2i", 0.257, 0.1932, 0.0301], ["F", "2i", 0.2576, 0.8003, 0.6928], ["F", "2i", 0.2668, 0.623, 0.085]], "relaxed_in": "r²SCAN+U (U = 2.3 eV on Co)", "starting_structure": "a calculated one from the Alexandria database"}, "values": {"electron_mass_mₑ": 1.7, "electron_masses_by_direction_mₑ": {"at 13° from c": 0.72, "at 24° from the normal to the ac plane": 2.8, "normal to the bc plane": 32}, "electron_density_of_states_mass_mₑ": 2.7, "effective_density_of_conduction_states_at_300_K_per_cm3": 1.1e+20, "conduction_bottom_at": "near k = (0.21, 0.56, 0.46)", "distance_to_the_next_conduction_band_of_its_spin_eV": 0.0, "distance_to_the_conduction_bottom_of_the_other_spin_eV": 0.51, "hole_mass_mₑ": 4.0, "hole_masses_by_direction_mₑ": {"at 13° from c": 2.4, "at 25° from the normal to the ac plane": 3.2, "at 2° from the normal to the bc plane": 32}, "hole_density_of_states_mass_mₑ": 6.1, "effective_density_of_valence_states_at_300_K_per_cm3": 3.8e+20, "valence_top_at": "near k = (0.49, 0.47, 0.55)", "distance_to_the_next_valence_band_of_its_spin_eV": 0.01, "distance_to_the_valence_top_of_the_other_spin_eV": 0.06}, "ground_state": {"method": "r²SCAN+U", "program": "dft", "energy_above_hull_meV_per_atom": 8, "magnetic_order": "ferrimagnetic", "kind_of_order_is_decided_in_this_method": false}, "notes_on_the_results": {"notes": ["The gap of these bands, 0.24 eV, is well under HSE06's, 0.95, but HSE06 can overstate the gaps of such compounds, so either may be the nearer.", "The real crystal may be a metal, without these band edges.", "The remaining notes are on the crystal's structure and ground state.", "The crystal's relaxation moved far from the starting structure.", "The crystal's relaxation began in space group R-3 with 20 atoms in the primitive cell, and didn't keep that symmetry.", "The magnetic order is undecided, since the lowest states are too close to rank with confidence.", "The crystal has moments on Ag, which has no U, and in our tests on such compounds so narrow a gap in r²SCAN+U was typically a seventh of HSE06's."], "on_the_method": {"known_error": "We have no test on magnets or on bands as narrow as its holes', whose masses depend strongly on the functional and the U, and whose real carriers often hop as small polarons."}}, "run_times": {"this_property": ["r²SCAN+U single point with band energies, 6 runs (20 atoms, 144 k-points, spin-polarised): from 56 s (bands at 2 k-points) to 2.6 min (bands at 320 k-points) on 16 vCPUs (AMD EPYC), summing to 11 min.", "BoltzTraP2, band interpolation and Boltzmann transport (20 atoms, 13 bands, 622 irreducible k-points): 10 s on 4 vCPUs (AMD EPYC).", "Together these used 2.9 vCPU-hours."]}}